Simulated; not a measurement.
{"material": "amorphous Al₀.₅Sc₀.₅O₁.₀₉N₀.₂₇ on GaN", "family": "amorphous insulators on GaN and silicon carbide", "design": {"channel": "GaN", "host": "Al", "guest": "Sc", "share": 0.5, "nitrogen": 0.2}, "what": "one cell of amorphous Al₀.₅Sc₀.₅O₁.₀₉N₀.₂₇", "formula": "Al25Sc25N14O54", "method": "Quenched from the melt with the learned potential PET-MAD, which also gave the vibrations, and relaxed with its cell in r²SCAN (our DFT code). The gap with vibrations is from one snapshot, so its difference from the gap at rest is noisy. A gap is at Γ. It passes over one filled level for every 20 anions, and up to as many empty ones that are spread over fewer than ten atoms. The optical permittivity is from r²SCAN in VASP.", "check_against_measurements": {"summary": "Barriers for holes were compared with 18 photoemission values from three groups, mostly of simple oxides on GaN. A change of insulator within one group's values was 0.63 eV off, against 1.03 eV for predicting no change, but among the metal oxides alone it was hardly better than predicting no change. Barriers for electrons failed the same check (1.6 eV off, no better than no change), and oxynitrides, the interface's own dipole and the other properties are unchecked.", "properties": {"barrier for holes": {"bar": "missed, with an error in a change of 0.63 eV, where 0.5 was allowed and predicting no change gives 1.03", "least_change_taken_as_resolved": "0.65 eV"}}, "failed": {"barrier for electrons": "an error in a change of 1.63 eV, against a bar of 0.50 and 1.60 for predicting no change"}}, "known_limit": "Against 12 measured cases on GaN and SiC, ten of this method's conduction edges were within about 0.8 eV, as often high as low. MgO's was about 3 eV too low, and that of an oxide of Al and Ti 1.5 eV too high. So a change in the barrier for electrons between insulators was no better than predicting none.", "caveats": ["By our own rule, a cell is partly crystallised if its cations' strongest Bragg peak is over half a perfect crystal's. Glassy ones have 0.15 to 0.4 of it, and some lie between.", "The hybrid's gaps of these glasses can miss those of real films by about 2 eV either way. Silica's is 9.9 eV against a measured 8.9 (Afanas'ev and Stesmans, 2000), and MgO's barriers on GaN are 2.3 eV for holes and 0.1 for electrons, against a measured 1.2 and 2.8 (Supardan and colleagues, 2019)."], "quench_ps": 14.4, "partly_crystallised": false, "gap_ev": {"r2scan": 3.461, "hse06": 4.345, "dielectric_dependent_pbe0": 5.149, "dielectric_dependent_pbe0_with_vibrations": 5.04}, "cations": {"Al": {"anions_around": 4.16, "median_bond_angstrom": 1.801}, "Sc": {"anions_around": 5.68, "median_bond_angstrom": 2.14}}, "largest_force_left_ev_angstrom": 0.024, "structure_from_learned_potential": {"lattice_angstrom": [[11.305, 0.0, 0.0], [0.0, 11.305, 0.0], [0.0, 0.0, 11.305]], "sites_fractional": [["Al", 0.0744, 0.443, 0.2404], ["O", 0.3599, 0.9298, 0.9155], ["Al", 0.1143, 0.8532, 0.4221], ["O", 0.7071, 0.1062, 0.5653], ["O", 0.5802, 0.5637, 0.5451], ["O", 0.8113, 0.6216, 0.8123], ["O", 0.3757, 0.115, 0.7377], ["Al", 0.8041, 0.2759, 0.762], ["O", 0.853, 0.4566, 0.4623], ["Al", 0.8999, 0.7192, 0.8965], ["N", 0.4195, 0.3785, 0.7431], ["Sc", 0.4502, 0.0264, 0.383], ["N", 0.8844, 0.9134, 0.6434], ["N", 0.1452, 0.9728, 0.7676], ["Sc", 0.1088, 0.602, 0.9679], ["O", 0.434, 0.4474, 0.3564], ["O", 0.2265, 0.373, 0.2146], ["O", 0.9356, 0.6389, 0.0248], ["O", 0.12, 0.0001, 0.3651], ["O", 0.3023, 0.7871, 0.7539], ["O", 0.7831, 0.4101, 0.1586], ["O", 0.6501, 0.231, 0.7587], ["O", 0.4678, 0.3013, 0.1889], ["O", 0.3061, 0.3439, 0.9777], ["O", 0.4417, 0.5729, 0.103], ["Al", 0.2193, 0.8605, 0.8702], ["Sc", 0.3409, 0.2957, 0.3249], ["O", 0.1644, 0.7781, 0.9859], ["Al", 0.2884, 0.4071, 0.8331], ["Al", 0.8595, 0.0762, 0.6006], ["Sc", 0.3408, 0.2613, 0.6324], ["Sc", 0.2002, 0.6525, 0.6941], ["Sc", 0.8051, 0.5963, 0.1511], ["O", 0.9409, 0.5398, 0.2635], ["Sc", 0.6135, 0.7543, 0.3073], ["O", 0.1453, 0.8262, 0.5764], ["Al", 0.4372, 0.2828, 0.041], ["Sc", 0.8713, 0.8589, 0.2815], ["O", 0.2021, 0.1218, 0.9483], ["O", 0.8048, 0.1679, 0.0528], ["O", 0.0221, 0.24, 0.9093], ["Al", 0.0395, 0.8658, 0.693], ["Al", 0.8433, 0.8044, 0.5255], ["O", 0.2525, 0.5574, 0.8387], ["Sc", 0.5985, 0.417, 0.2501], ["O", 0.0327, 0.4881, 0.8496], ["N", 0.8685, 0.037, 0.259], ["N", 0.0285, 0.7246, 0.782], ["Sc", 0.568, 0.073, 0.6832], ["O", 0.961, 0.0011, 0.927], ["Al", 0.4478, 0.5636, 0.4602], ["N", 0.6846, 0.5762, 0.3159], ["O", 0.2576, 0.9248, 0.1458], ["Al", 0.2128, 0.4851, 0.5031], ["Al", 0.7249, 0.5592, 0.4758], ["Sc", 0.3187, 0.5531, 0.2188], ["Sc", 0.8814, 0.3234, 0.034], ["Al", 0.073, 0.0879, 0.8627], ["Al", 0.7275, 0.5151, 0.8817], ["N", 0.4728, 0.8844, 0.2701], ["O", 0.798, 0.8305, 0.9398], ["Sc", 0.9944, 0.1337, 0.3458], ["Al", 0.6355, 0.1914, 0.4526], ["Al", 0.5295, 0.6423, 0.9976], ["O", 0.5031, 0.6648, 0.8429], ["O", 0.0131, 0.8638, 0.1624], ["O", 0.177, 0.6215, 0.14], ["O", 0.2419, 0.3299, 0.4906], ["N", 0.6322, 0.9906, 0.834], ["O", 0.7416, 0.7777, 0.1731], ["O", 0.9838, 0.3231, 0.3199], ["N", 0.9183, 0.3631, 0.6882], ["O", 0.0401, 0.3953, 0.0899], ["N", 0.9681, 0.7842, 0.4163], ["O", 0.3345, 0.9115, 0.4657], ["O", 0.3262, 0.1197, 0.2909], ["O", 0.4379, 0.1287, 0.0013], ["Sc", 0.9363, 0.5573, 0.7056], ["Sc", 0.8151, 0.9646, 0.8184], ["N", 0.6992, 0.2984, 0.3466], ["Sc", 0.2993, 0.927, 0.6395], ["Sc", 0.1589, 0.2681, 0.0571], ["Sc", 0.4962, 0.8454, 0.8222], ["O", 0.8611, 0.1291, 0.7533], ["O", 0.6276, 0.4757, 0.7731], ["Sc", 0.9611, 0.0253, 0.0994], ["Sc", 0.4786, 0.5538, 0.7047], ["O", 0.6091, 0.078, 0.3498], ["O", 0.2038, 0.7773, 0.3129], ["O", 0.4264, 0.6723, 0.3521], ["O", 0.1885, 0.3185, 0.7453], ["O", 0.5647, 0.313, 0.9621], ["O", 0.5443, 0.7993, 0.0193], ["O", 0.7312, 0.8268, 0.4162], ["O", 0.8303, 0.6497, 0.5599], ["O", 0.0972, 0.1315, 0.1691], ["Al", 0.3381, 0.0837, 0.8881], ["Al", 0.8351, 0.3949, 0.3146], ["O", 0.7948, 0.3724, 0.893], ["N", 0.3305, 0.5717, 0.5741], ["Sc", 0.6337, 0.1244, 0.9612], ["N", 0.9584, 0.1616, 0.5133], ["Al", 0.6877, 0.8632, 0.0477], ["O", 0.1466, 0.5233, 0.3655], ["Al", 0.2056, 0.0356, 0.2386], ["Al", 0.0412, 0.3461, 0.7934], ["Sc", 0.9841, 0.6043, 0.4257], ["Al", 0.3532, 0.809, 0.347], ["N", 0.6313, 0.0075, 0.0963], ["O", 0.4815, 0.1888, 0.517], ["O", 0.0806, 0.5361, 0.5821], ["O", 0.4805, 0.9168, 0.6605], ["Al", 0.5592, 0.3434, 0.8107], ["Sc", 0.4508, 0.9441, 0.1014], ["O", 0.6728, 0.5776, 0.0133], ["Sc", 0.9835, 0.3313, 0.525], ["Al", 0.1572, 0.7928, 0.1464], ["Sc", 0.7171, 0.1204, 0.2178]]}, "structure_after_r2scan": {"lattice_angstrom": [[11.023, 0.17, 0.039], [0.17, 11.447, 0.003], [0.039, 0.003, 11.394]], "sites_fractional": [["Al", 0.0744, 0.4311, 0.2441], ["O", 0.3611, 0.9346, 0.911], ["Al", 0.1163, 0.8502, 0.42], ["O", 0.7094, 0.1101, 0.5663], ["O", 0.5819, 0.5608, 0.5515], ["O", 0.8097, 0.6189, 0.8112], ["O", 0.3776, 0.1201, 0.7404], ["Al", 0.8113, 0.2734, 0.7647], ["O", 0.8566, 0.457, 0.4665], ["Al", 0.897, 0.7148, 0.8936], ["N", 0.4196, 0.3771, 0.7394], ["Sc", 0.4518, 0.0219, 0.3862], ["N", 0.8803, 0.9128, 0.6409], ["N", 0.1389, 0.9717, 0.7624], ["Sc", 0.1181, 0.6116, 0.96], ["O", 0.4308, 0.4482, 0.3586], ["O", 0.2287, 0.3683, 0.2135], ["O", 0.9394, 0.6383, 0.0214], ["O", 0.1174, 0.9952, 0.3627], ["O", 0.3054, 0.7886, 0.7515], ["O", 0.7797, 0.4116, 0.1636], ["O", 0.6563, 0.2295, 0.7607], ["O", 0.4725, 0.2996, 0.1886], ["O", 0.3004, 0.3458, 0.9758], ["O", 0.4465, 0.5735, 0.1106], ["Al", 0.2202, 0.8664, 0.8668], ["Sc", 0.3449, 0.2935, 0.3256], ["O", 0.1694, 0.784, 0.9821], ["Al", 0.2861, 0.4073, 0.8311], ["Al", 0.8646, 0.0756, 0.6015], ["Sc", 0.3377, 0.2627, 0.6334], ["Sc", 0.2009, 0.6569, 0.6884], ["Sc", 0.8105, 0.5948, 0.1493], ["O", 0.9426, 0.5343, 0.2643], ["Sc", 0.6138, 0.7497, 0.3084], ["O", 0.1452, 0.8209, 0.5746], ["Al", 0.4345, 0.2853, 0.0423], ["Sc", 0.8685, 0.8623, 0.2818], ["O", 0.1923, 0.1192, 0.9413], ["O", 0.798, 0.1686, 0.0545], ["O", 0.0134, 0.2432, 0.9099], ["Al", 0.037, 0.8626, 0.6909], ["Al", 0.8394, 0.8052, 0.5238], ["O", 0.2664, 0.5605, 0.8297], ["Sc", 0.5981, 0.4202, 0.2501], ["O", 0.0431, 0.4906, 0.8486], ["N", 0.8652, 0.0392, 0.2598], ["N", 0.0283, 0.7238, 0.7816], ["Sc", 0.5659, 0.0755, 0.6822], ["O", 0.9558, 0.0012, 0.9302], ["Al", 0.4523, 0.5623, 0.4618], ["N", 0.6871, 0.574, 0.3211], ["O", 0.257, 0.9257, 0.1449], ["Al", 0.2143, 0.4869, 0.4998], ["Al", 0.7262, 0.5589, 0.4804], ["Sc", 0.3144, 0.557, 0.2242], ["Sc", 0.8736, 0.3209, 0.037], ["Al", 0.0587, 0.0895, 0.8541], ["Al", 0.7261, 0.5151, 0.8815], ["N", 0.4754, 0.8843, 0.2702], ["O", 0.794, 0.8279, 0.9364], ["Sc", 0.991, 0.1333, 0.3468], ["Al", 0.6349, 0.1937, 0.4536], ["Al", 0.5289, 0.6455, 0.0013], ["O", 0.5056, 0.6687, 0.8472], ["O", 0.0103, 0.8636, 0.1609], ["O", 0.1812, 0.6279, 0.1315], ["O", 0.231, 0.3314, 0.492], ["N", 0.6309, 0.9942, 0.8321], ["O", 0.7444, 0.7734, 0.1743], ["O", 0.9864, 0.3204, 0.3272], ["N", 0.9206, 0.3646, 0.6884], ["O", 0.0325, 0.3839, 0.0975], ["N", 0.9675, 0.7837, 0.4143], ["O", 0.3311, 0.9078, 0.4641], ["O", 0.3265, 0.1184, 0.2931], ["O", 0.4315, 0.1316, 0.0052], ["Sc", 0.937, 0.5553, 0.702], ["Sc", 0.8157, 0.9615, 0.8184], ["N", 0.6991, 0.2993, 0.349], ["Sc", 0.2968, 0.9256, 0.6374], ["Sc", 0.155, 0.2618, 0.0536], ["Sc", 0.5006, 0.8471, 0.8201], ["O", 0.8774, 0.1264, 0.7542], ["O", 0.6231, 0.4755, 0.7777], ["Sc", 0.9613, 0.0254, 0.1006], ["Sc", 0.4703, 0.5552, 0.7118], ["O", 0.6087, 0.0815, 0.3523], ["O", 0.2069, 0.774, 0.3081], ["O", 0.4325, 0.6727, 0.3562], ["O", 0.188, 0.3174, 0.7463], ["O", 0.5628, 0.3099, 0.9605], ["O", 0.5427, 0.8001, 0.0228], ["O", 0.7249, 0.8285, 0.4163], ["O", 0.8305, 0.6523, 0.5587], ["O", 0.096, 0.1308, 0.1708], ["Al", 0.3368, 0.0871, 0.8879], ["Al", 0.8337, 0.3974, 0.3201], ["O", 0.7967, 0.3737, 0.8921], ["N", 0.3302, 0.5713, 0.5721], ["Sc", 0.6314, 0.1238, 0.9615], ["N", 0.9669, 0.1602, 0.5167], ["Al", 0.6888, 0.859, 0.0516], ["O", 0.152, 0.5229, 0.3601], ["Al", 0.2064, 0.0351, 0.2401], ["Al", 0.0402, 0.3491, 0.7985], ["Sc", 0.9832, 0.6044, 0.4234], ["Al", 0.3561, 0.8081, 0.3462], ["N", 0.6325, 0.0051, 0.0947], ["O", 0.477, 0.1914, 0.5162], ["O", 0.0802, 0.5418, 0.5775], ["O", 0.4823, 0.9203, 0.6585], ["Al", 0.5611, 0.3423, 0.8107], ["Sc", 0.4491, 0.9456, 0.1019], ["O", 0.6764, 0.5784, 0.0143], ["Sc", 0.996, 0.3268, 0.5271], ["Al", 0.1591, 0.7947, 0.1421], ["Sc", 0.7101, 0.1234, 0.2163]]}, "run_times": ["r²SCAN and HSE06 on the channel's crystal in our DFT code (4 atoms): 11 s on 16 vCPUs (Intel Xeon).", "melt, quench and vibrations of the glass with PET-MAD, 6 runs (118 atoms): 1,931 to 2,620 s each on 4 vCPUs (AMD EPYC).", "r²SCAN relaxation of the glass in our DFT code, 6 runs (118 atoms): 122 to 388 s each on 16 vCPUs (AMD EPYC).", "levels of the glass in our DFT code, once with HSE06 and twice with dielectric-dependent PBE0, 6 runs (118 atoms): 204 to 395 s each on 16 vCPUs (AMD EPYC, Intel Xeon).", "melt and quench of the insulator on the channel with PET-MAD, 10 runs (299 atoms): 754 to 1,615 s each on 16 vCPUs (AMD EPYC, Intel Xeon).", "r²SCAN relaxation of the stack in our DFT code, 10 runs (389 atoms): 342 to 970 s each on 16 vCPUs (Intel Xeon)."]}